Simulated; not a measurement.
{"formula": "AlTeSe4", "space_group": "P2/m", "property": "electric field gradients and quadrupole couplings", "method": {"name": "r²SCAN+rVV10", "program": "dft", "known_error": "In our tests on 74 crystals, 83 quadrupole couplings of various elements lay typically 10% from the measured ones, and within 25% four times in five, though small ones can be far off."}, "notes": ["The gradients are for atoms at rest. Vzz is the tensor's principal value of largest size. A coupling is the size of eQVzz/h, for the isotope's tabulated quadrupole moment Q (Stone, IAEA, INDC(NDS)-0833, 2021). A site's number counts its element's sites in the structure's order.", "Spin–orbit coupling is left out, which can move the gradients at and beside Te. In our tests it moved some heavy elements' by next to nothing, and Bi's in Bi₂Se₃ by over half."], "caution": "Some of these results are doubtful; see the notes after them.", "structure": {"cell": {"a": 6.47, "b": 3.704, "c": 6.594, "beta": 109.67}, "sites": [["Al", "1a", 0, 0, 0], ["Te", "1e", 0.5, 0.5, 0], ["Se", "2m", 0.2216, 0, 0.7417], ["Se", "2n", 0.2321, 0.5, 0.2402]], "relaxed_in": "r²SCAN+rVV10", "starting_structure": "a calculated one from the Alexandria database"}, "values": {"sites": {"Al": {"Vzz_1e21_V_per_m2": 0.48, "asymmetry": 0.07, "Vzz_axis": "at 13° to its shortest bond (to Se)", "isotope": "27Al", "quadrupole_coupling_size_MHz": 1.69, "highest_NQR_line_MHz": 0.507}, "Te": {"Vzz_1e21_V_per_m2": 7.52, "asymmetry": 0.6}, "Se1": {"Vzz_1e21_V_per_m2": -27.4, "asymmetry": 0.34}, "Se2": {"Vzz_1e21_V_per_m2": 32.1, "asymmetry": 0.39}}}, "ground_state": {"method": "r²SCAN+rVV10", "program": "dft", "energy_above_hull_meV_per_atom": 80, "magnetic_order": "none"}, "notes_on_the_results": {"notes": ["By Löwdin's projections, Al's p orbital along the axis of Vzz holds 0.60 electrons, and the two across it 0.61 each on average. These counts move charge from anions to cations, so they compare only between sites with like neighbours, and to about 0.03 electron. In our tests an imbalance of under 0.2 electron followed the gradient poorly.", "At Te, Se1 and Se2, a coarser mesh of k-points may change the gradient by up to a quarter, or by 0.04 × 10²¹ V/m² where it is small."]}, "run_times": {"this_property": ["r²SCAN+rVV10 single point with electric field gradients, 2 runs (6 atoms): 12 s (1,260 k-points) and 23 s (2,662 k-points) on 16 vCPUs (AMD EPYC).", "r²SCAN+rVV10 single point (6 atoms, 616 k-points): 6 s on 16 vCPUs (AMD EPYC).", "Together these used 11 vCPU-minutes."]}}